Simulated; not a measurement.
{"formula": "Am(OH)3", "space_group": "P6_3/m", "property": "band gap", "method": {"name": "HSE06, without phonons or spin–orbit coupling", "program": "our DFT code", "known_error": "We have no test on such magnets, and in our tests on four magnetic dioxides of actinides HSE06 missed the measured gap by 0.3 eV on average."}, "notes": ["Whether the gap is direct is judged in the zone of the magnetic cell, which is twice as large as the crystal's primitive cell and folds its bands.", "With americium this gap may depend on the code: in our one test, of its diiodide, VASP's was 0.4 eV narrower than our DFT code's.", "HSE06 with spin–orbit coupling isn't set up here for magnets.", "Spin–orbit coupling, which is left out, splits a partly filled f shell, and may change this gap markedly.", "The remaining notes are on the crystal's structure and ground state.", "Nearly all the compounds of Am from which the hull is built are copies of like elements' compounds, so a missing competing phase is likelier than usual.", "A partly filled 5f shell has several states in r²SCAN, and a calculation can end in one that is up to 0.1 eV per atom above the lowest, with another gap and another ranking of the magnetic orders. In our tests against measurement, r²SCAN bound trivalent americium too weakly, by about 0.8 eV for each Am atom, and tetravalent by 0.4. So it can make americium divalent where it really isn't.", "The ground state's moments on americium are the spins alone, without the orbital moments that spin–orbit coupling brings. In trivalent americium, the usual kind, the orbital moment cancels the spin, so americium may really have no moment.", "r²SCAN puts the filled 5f levels of americium too high and the empty ones too low, so the real gap may be much wider than r²SCAN's, as it was by 1.5 to 2 eV in our tests of three dioxides.", "The ground state's two gaps alone don't show whether spin–orbit coupling has inverted the bands.", "r²SCAN can choose the wrong magnetic order, or give one to a crystal that really has none."], "caution": "The crystal's structure or ground state is in some doubt; see the notes after the results.", "values": {"band_gap_eV": 3.33, "gap_type": "direct", "least_direct_gap_eV": 3.33, "band_gap_with_spin_orbit_eV": null}, "structure": {"cell": {"a": 6.421, "c": 3.727}, "sites": [["Am", "2c", "1/3", "2/3", 0.25], ["O", "6h", 0.3922, 0.0824, 0.25], ["H", "6h", 0.274, 0.1329, 0.25]], "relaxed_in": "r²SCAN", "starting_structure": "a guess, made by putting other elements into another crystal's structure, with its cell estimated from like compounds, by learned potentials and a fit to DFT's volumes"}, "ground_state": {"method": "r²SCAN", "program": "our DFT code", "energy_above_hull_meV_per_atom": 0, "band_gap_eV": 0.61, "band_gap_with_spin_orbit_eV": 0.35, "magnetic_order": "antiferromagnetic"}, "notes_on_the_results": {"notes": ["The remaining notes are on the crystal's structure and ground state.", "In its magnetic order, a distortion strains the crystal by up to 0.7% and shifts atoms by up to 0.06 Å, which is averaged out in the structure that is given."]}, "run_times": {"this_property": ["Our DFT code, HSE06 single point with band energies, 2 runs (28 atoms, 30 k-points, bands at 8 k-points, spin-polarised): 4.3 to 12 min each on 16 vCPUs.", "Our DFT code, PBEsol+U single point, 2 runs (28 atoms, 12 k-points, spin-polarised): 18 to 32 s each on 4 vCPUs (Intel Xeon).", "Our DFT code, PBEsol+U search for the lowest filling of the orbitals (28 atoms, 12 k-points, spin-polarised, light settings): 75 s on 4 vCPUs (Intel Xeon).", "Together these used 4.4 vCPU-hours."]}}